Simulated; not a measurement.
{"formula": "Th2S3", "space_group": "Pnma", "property": "relaxed structure and ground state", "method": {"name": "MS2", "program": "VASP 6.6.1", "in_general": "The crystal is relaxed with density functional theory in VASP, a plane-wave PAW code, using MS2, a meta-GGA functional, with spin. DFT starts from a learned potential's guess (PET-MAD or PET-OMat) where that lies near the starting structure, and from the starting structure too where the guess goes far. A few collinear magnetic orders are tried wherever a moment survives, and the relaxation keeps the starting symmetry unless such an order lowers it. All this is at 0 K, for perfectly ordered crystals, without zero-point energy, spin–orbit coupling, a Hubbard U or long-range dispersion forces. VASP gives the energies, forces and stresses, and our own optimiser moves the atoms and the cell, with the stress corrected for the finite cutoff. In our tests, runs on one structure settled in states up to 0.17 eV per atom apart, and volumes were up to 8% too small."}, "notes": ["Thorium has no stable isotope, so this crystal is radioactive."], "values": {"volume_Å3_per_atom": 22.92, "density_g_per_cm3": 8.12, "formation_energy_eV_per_atom": -2.042, "band_gap_eV": 0.0, "magnetic_order": "none"}, "structure": {"cell": {"a": 10.818, "b": 3.903, "c": 10.859}, "sites": [["Th", "4c", 0.0171, 0.25, 0.1841], ["Th", "4c", 0.1963, 0.25, 0.5139], ["S", "4c", 0.1246, 0.25, 0.9445], ["S", "4c", 0.2792, 0.25, 0.204], ["S", "4c", 0.4478, 0.25, 0.8768]], "relaxed_in": "MS2", "starting_structure": "a calculated one from the Materials Project", "before_relaxation": {"space_group": "Pnma", "cell": {"a": 10.877, "b": 3.933, "c": 10.972}, "sites": [["Th", "4c", 0.0184, 0.25, 0.1841], ["Th", "4c", 0.1953, 0.25, 0.5145], ["S", "4c", 0.1241, 0.25, 0.9446], ["S", "4c", 0.2811, 0.25, 0.2023], ["S", "4c", 0.4469, 0.25, 0.8764]]}}, "notes_on_the_results": {"notes": ["Relaxed Th₂S₃: space group Pnma, 20 atoms in the primitive cell, 22.92 Å³ per atom, 8.12 g/cm³", "Neighbours: Th1 has 7 S (1 at 2.84, 4 at 2.85 and 2 at 2.89 Å) and 2 Th at 3.90 Å. Th2 has 8 S (7 at 2.85 to 2.94 and 1 at 3.48 Å). S1 has 5 Th at 2.85 Å. S2 has 5 Th (1 at 2.84, 3 at 2.85 and 1 at 3.48 Å). S3 has 5 Th (2 at 2.89, 2 at 2.91 and 1 at 2.94 Å).", "Formation energy: −2.042 eV per atom, from fcc Th (space group Fm-3m) and orthorhombic S₈ (space group Fddd).", "Magnetism: no moments. No lower state came from starting with parallel spins. The first, coarse run had moments, which died in the relaxation.", "Band gap (MS2): none, so it is a metal. The density of states at the Fermi level, averaged over about 0.1 eV, is 0.59 per eV per atom."]}, "run_times": {"this_calculation": ["VASP, MS2 single point, 2 runs (20 atoms, light settings): 8.4 min (48 k-points) and 11 min (12 k-points, spin-polarised) on 4 vCPUs (AMD EPYC).", "VASP, MS2 single point, 2 runs (20 atoms): 3.2 min (108 k-points) and 5.8 min (48 k-points, spin-polarised, light settings) on 16 vCPUs (AMD EPYC).", "The learned potential PET-OMat, finite-difference Hessian to precondition DFT's relaxation, 2 runs (20 atoms): 8 to 10 s each on 4 vCPUs (AMD EPYC).", "VASP, MS2 relaxation, 2 runs (20 atoms, 40 k-points, spin-polarised, 5 steps): 18 to 20 min each on 16 vCPUs (AMD EPYC).", "VASP, MS2 single point with band energies (20 atoms, 96 k-points, bands at 87 k-points): 30 min on 16 vCPUs (AMD EPYC).", "Together these used 22 vCPU-hours."]}}